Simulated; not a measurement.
{"formula": "LaIrSiP", "space_group": "P4/nmm", "property": "surface energy and work function", "of": {"face": "(1 1 3)", "termination": "P (out of LaP), with La (out of LaP) at 0.41 Å and Si at 1.04 Å beneath it as cut"}, "method": {"name": "r²SCAN on a slab", "program": "dft", "known_error": "In our r²SCAN tests, work functions were 0.2 eV too low on average and up to 0.7 (37 faces of 16 crystals), and five elements' mean surface energies within 21% of measurement; compounds' are untested."}, "notes": ["The surface stress is rough: in our test on one face of a metal, it went from 0.8 to 1.9 N/m with the mesh and the thickness.", "The cut isn't flat, but goes round some atoms.", "The slab is bare and stoichiometric. A learned potential (PET-OMat) chose its cut and starting positions, from which r²SCAN relaxed it. A reconstruction may have been missed, and no other thickness was tried.", "The values leave out spin–orbit coupling."], "values": {"surface_energy_J_per_m2": 1.16, "work_function_eV": 3.94, "tensile_surface_stress_averaged_over_directions_N_per_m": 0.0, "outer_atoms_move_out_from_slab_middle_A": {"P": -0.02}}, "structure": {"origin_choice": 2, "cell": {"a": 4.148, "c": 9.31}, "sites": [["La", "2c", 0.25, 0.25, 0.3037], ["Ir", "2a", 0.75, 0.25, 0], ["Si", "2c", 0.25, 0.25, 0.872], ["P", "2c", 0.25, 0.25, 0.632]], "relaxed_in": "r²SCAN", "starting_structure": "a guess, made by putting other elements into another crystal's structure, and relaxing or resizing it with learned potentials", "slab": {"atoms": 40, "thickness_A": 10.7, "surface_cell": {"a": 5.87, "b": 13.14, "gamma": 77.1}}}, "ground_state": {"method": "r²SCAN", "program": "dft", "energy_above_hull_meV_per_atom": 0, "magnetic_order": "none"}, "notes_on_the_results": {"notes": ["The cut breaks 10.6 La–P (2.99 to 3.06 Å), 5.3 Ir–Si (2.39 Å), 5.3 La–Ir (3.51 Å), 5.3 La–Si (3.36 Å) and 2.7 Ir–Ir (2.93 Å) bonds per nm², for the two new faces together."]}, "run_times": {"this_property": ["The learned potential PET-OMat, first guess at the structure, which DFT may not use (8 atoms): 8 s on 4 vCPUs (Intel Xeon).", "The learned potential PET-OMat, screening and relaxations of candidate slabs, 2 runs (at most 112 atoms): 45 s (1 face) and 3.0 min (12 faces) on 16 vCPUs (AMD EPYC).", "r²SCAN relaxation in a fixed cell, 2 runs (cell with vacuum): 16 s (16 atoms, 81 k-points, 5 steps) and 40 s (40 atoms, 21 k-points, 6 steps) on 16 vCPUs.", "r²SCAN single point, 3 runs: from 18 s (16 atoms, 196 k-points, cell with vacuum) to 1.9 min (8 atoms, 1,550 k-points) on 16 vCPUs (Intel Xeon), summing to 3.5 min.", "r²SCAN single point (8 atoms, 1,372 k-points): 21 s on 4 vCPUs (AMD EPYC).", "Together these used 2.2 vCPU-hours.", "These runs were for 2 cuts of its faces together."]}}